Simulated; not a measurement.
{"formula": "InZrS2", "space_group": "R3m", "property": "orbital make-up of the electronic states", "method": {"name": "r²SCAN, with Löwdin's projections of the states", "program": "our DFT code", "known_error": "In our tests on 61 crystals, our DFT code and VASP agreed within 0.05 eV on a centre and 1 point on a share nine times in ten, but another choice of orbitals often changes a share by 10 to 60% of itself, and typically moves a centre by 0.1 eV, or by 0.3 for an early metal's d and 0.7 for a metal's p."}, "notes": ["Our DFT code projects the states on free atoms' orbitals, made orthogonal by Löwdin's method, and our own script averages over energy, so counts and shares are approximate.", "A shell's centre is the mean energy of the middle 80% of its filled states, over all its element's atoms, and its marks are the means around their 10% and 90% points. Its count includes its share of the bonds, so a formally empty shell has one too.", "Energies are from the Fermi level, and states are counted down to −17 eV. A shell may have gaps between its marks, so its centre is a mean and needn't be a level. Weight in a distant band can pull a mark far out, and the centre too.", "Densities of states are of both spins, and are converged to about 5%, except beside narrow peaks and in dips. Those at the Fermi level are averaged over about 0.1 eV, so beside a steep edge they take in its tail.", "The rest of the states lies in shells that aren't named, such as most elements' outer s, or in no orbital, as between the atoms. Most metals' empty p shells aren't projected on, so their neighbours' counts and shares take in part of that weight.", "These states are calculated without spin–orbit coupling, which would split In 5p."], "caution": "The crystal's structure or ground state is in some doubt; see the notes after the results.", "values": {"filled_shells": {"In 5s": {"electrons_per_atom": 1.6, "centre_eV": -4.23, "lower_mark_eV": -6.9, "upper_mark_eV": -2.4}, "In 5p": {"electrons_per_atom": 1.2, "centre_eV": null, "lower_mark_eV": null, "upper_mark_eV": -0.2}, "Zr 4d": {"electrons_per_atom": 2.8, "centre_eV": null, "lower_mark_eV": null, "upper_mark_eV": -0.7}, "S 3p": {"electrons_per_atom": 4.6, "centre_eV": -4.07, "lower_mark_eV": -5.7, "upper_mark_eV": -2.5}}, "states_at_the_fermi_level_per_eV_per_atom": 0.49, "mean_states_per_eV_per_atom_in_ranges_from_the_fermi_level": {"−1.5 to 0 eV": 0.17, "−0.3 to 0 eV": 0.41, "0 to 0.3 eV": 0.48, "0 to 1.5 eV": 0.55}, "shares_at_the_fermi_level_percent": {"Zr 4d": 44, "In 5p": 34, "S 3p": 11, "In 5s": 4, "the rest": 6}, "states_at_the_fermi_level_per_eV_per_atom_of_its_element": {"In 5s": 0.084, "In 5p": 0.68, "Zr 4d": 0.87, "S 3p": 0.11}}, "structure": {"cell": {"a": 3.595, "c": 25.188}, "sites": [["In", "3a", 0, 0, 0], ["Zr", "3a", 0, 0, 0.1633], ["S", "3a", 0, 0, 0.5571], ["S", "3a", 0, 0, 0.769]], "relaxed_in": "r²SCAN", "starting_structure": "a calculated one from the Alexandria database"}, "ground_state": {"method": "r²SCAN", "program": "our DFT code", "energy_above_hull_meV_per_atom": 46, "magnetic_order": "none"}, "notes_on_the_results": {"notes": ["Part of In 5p lies far down, among the s bands, which pull its lower mark down to −10.6 eV, and can pull its centre too, which comes out at −3.80 eV, so neither is given as a value.", "Part of Zr 4d lies far down, among the s bands, which pull its lower mark down to −10.8 eV, and can pull its centre too, which comes out at −4.30 eV, so neither is given as a value.", "Within 1.5 eV of the Fermi level the density of states, per eV and atom and averaged over about 0.1 eV, is highest (0.79) at +0.90 eV. Unaveraged, it is under 0.002, as in a gap or a very light band, from about −1.78 to −1.18 eV.", "The remaining notes are on the crystal's structure and ground state.", "Another structure of this formula, one from Alexandria in space group P-3m1, lies 9 meV per atom below the crystal."]}, "run_times": {"this_property": ["Our DFT code, r²SCAN single point with density of states (4 atoms, 12×12×12 k-mesh, 21×21×21 k-mesh for the density of states): 41 s on 16 vCPUs (Intel Xeon)."]}}